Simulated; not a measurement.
{"material": "amorphous Si₀.₆Zn₀.₄O₁.₆ on GaN", "family": "amorphous insulators on GaN and silicon carbide", "design": {"channel": "GaN", "host": "Si", "guest": "Zn", "share": 0.4, "nitrogen": 0}, "what": "band alignment of amorphous Si₀.₆Zn₀.₄O₁.₆ on GaN(0001)", "method": "The line-up is the mean of 10 stacks in r²SCAN, and the insulator's edges are the median of 6 vibrating cells in dielectric-dependent PBE0. All were quenched with the learned potential PET-MAD. The channel's edges are HSE06's, with spin–orbit coupling. The code is our DFT code, but for the channel's lattice and spin–orbit shift and the permittivity, which are VASP's. The interfaces are abrupt, with no interlayer. A stack has a gap if r²SCAN gives it over 0.3 eV at its one k-point. The others are averaged in, and the barriers are unsound if they are the majority. The optical permittivity is from r²SCAN in VASP.", "check_against_measurements": {"summary": "Barriers for holes were compared with 18 photoemission values from three groups, mostly of simple oxides on GaN. A change of insulator within one group's values was 0.63 eV off, against 1.03 eV for predicting no change, but among the metal oxides alone it was hardly better than predicting no change. Barriers for electrons failed the same check (1.6 eV off, no better than no change), and oxynitrides, the interface's own dipole and the other properties are unchecked.", "properties": {"barrier for holes": {"bar": "missed, with an error in a change of 0.63 eV, where 0.5 was allowed and predicting no change gives 1.03", "least_change_taken_as_resolved": "0.65 eV"}}, "failed": {"barrier for electrons": "an error in a change of 1.63 eV, against a bar of 0.50 and 1.60 for predicting no change"}}, "known_limit": "Against 12 measured cases on GaN and SiC, ten of this method's conduction edges were within about 0.8 eV, as often high as low. MgO's was about 3 eV too low, and that of an oxide of Al and Ti 1.5 eV too high. So a change in the barrier for electrons between insulators was no better than predicting none.", "caveats": ["By our own rule, a cell is partly crystallised if its cations' strongest Bragg peak is over half a perfect crystal's. Glassy ones have 0.15 to 0.4 of it, and some lie between.", "The hybrid's gaps of these glasses can miss those of real films by about 2 eV either way. Silica's is 9.9 eV against a measured 8.9 (Afanas'ev and Stesmans, 2000), and MgO's barriers on GaN are 2.3 eV for holes and 0.1 for electrons, against a measured 1.2 and 2.8 (Supardan and colleagues, 2019)."], "against_photoemission": "This very pair wasn't compared. In the check's SiO₂ on GaN, the barrier for holes is within 0.1 eV of the median of 2 series of measurements (whose values span 1.2 eV). This design may miss by another amount.", "percent_of_stacks_with_a_gap": 100.0, "channel_gap_ev": 3.154, "values": {"electron_barrier_ev": 2.304, "hole_barrier_ev": 1.56, "insulator_gap_ev": 7.018, "density_g_cm3": 3.033, "optical_permittivity": 2.444}, "standard_errors_of_sampling": {"electron_barrier_ev": 0.161, "hole_barrier_ev": 0.164, "insulator_gap_ev": 0.053, "density_g_cm3": 0.031, "optical_permittivity": 0.019}, "partly_crystallised_but_counted_with_the_rest": {"stacks": "0 of 10", "cells_of_the_glass": "0 of 6"}, "definitions": "The barrier for holes is the channel's valence edge less the insulator's, and that for electrons is the insulator's conduction edge less the channel's. By our own rule, the glass's valence edge passes over one filled level for every 20 anions, which in oxides usually puts it 0.2 to 0.7 eV under the highest, and with nitrogen can put it further. Its conduction edge passes over up to as many empty levels that are spread over fewer than ten atoms.", "run_times": ["r²SCAN and HSE06 on the channel's crystal in our DFT code (4 atoms): 11 s on 16 vCPUs (Intel Xeon).", "melt, quench and vibrations of the glass with PET-MAD, 6 runs (122 atoms): 2,697 to 2,878 s each on 4 vCPUs (AMD EPYC).", "r²SCAN relaxation of the glass in our DFT code, 6 runs (122 atoms): 126 to 571 s each on 16 vCPUs (AMD EPYC).", "levels of the glass in our DFT code, once with HSE06 and twice with dielectric-dependent PBE0, 6 runs (122 atoms): 327 to 567 s each on 16 vCPUs (AMD EPYC, Intel Xeon).", "melt and quench of the insulator on the channel with PET-MAD, 10 runs (307 atoms): 1,372 to 2,188 s each on 16 vCPUs (AMD EPYC, Intel Xeon).", "r²SCAN relaxation of the stack in our DFT code, 10 runs (397 atoms): 341 to 829 s each on 16 vCPUs (AMD EPYC, Intel Xeon)."]}